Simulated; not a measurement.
{"film": "amorphous In–Ga oxide (In:Ga = 1:5)", "defect": "a doubly ionised oxygen vacancy", "series": "Oxygen vacancies in whole cells of amorphous In–Ga–Zn oxides, from film to film", "method": "Plane-wave PAW DFT in our DFT code, at the one k-point (¼, ¼, ¼) and at the film's own fixed lattice. r²SCAN found the structures, with the middle of a smooth cutoff at 330 eV in the searches and then at 540 eV. HSE06, DD-PBE0 and HISS are single points at those structures, at 510 eV. DD-PBE0 has 1/ε∞ = 0.298 of exact exchange, by the film's calculated ε∞, and HISS is a double range-separated hybrid. An even number of electrons was relaxed without spin, and then tested for a lower magnetic state in r²SCAN, but not in the hybrids. \"HSE06, relaxed\" has each structure converged again in HSE06. The search alone was at the k-point (½, ½, ½). A site is named by the metals about its O in the perfect film. A vacancy's site is the O's place that is left over when all O are matched to those by the least movement. The vacancy was relaxed at every O, and again with each near O halfway into it. Further starts came from a learned potential, which relaxed nine hard shakes at every O, and annealed the 16 lowest sites for 16 ps at up to 900 K. The neutral vacancy was relaxed at every O and about the lowest ionised forms, with metals drawn together, but had no anneal of its own, which may raise the level. A neutral form counts only if it keeps its electrons, though one that gives them to the conduction band may lie lower. A minimum or a hop wasn't kept if its atoms that move over 0.5 Å (16 or more, for a neutral form) form a chain across the cell, and so join their own images. A glass can relax for good when it's disturbed. So at low or limiting minima the defect was undone and the film relaxed, and any gain of over 0.05 eV was added back there, and at each minimum that is nearer to that film than to the first. That test can miss a gain, so a low site may still owe some of its depth to one. It can also find a gain that a form hadn't taken, which puts that form too high. A vacancy's O was put back in its own place and in other holes, 24 of them for the lowest sites. Hops between those minima were then tried in rounds, the likeliest to carry the flow first, by nudged elastic bands, and each saddle was converged and relaxed down both sides. It gets the lesser of their gains, and lies no lower than either. A converged elastic band also joins its own ends, at its top, and a low one that failed to was run longer, with twice the images. A band can step over a narrow saddle or a gain, or pass through a minimum or a hop that spans the cell, and so may join its ends too low. A minimum's chain across the cell was counted from the first film. But once the search had ended, up to two refused minima of charge +2 were tested further, if they lay over 0.05 eV under the lowest and had no chain as counted from a film that had relaxed for good. Each was kept if it stayed that low after more tests for a gain, and also after allowing for its change against plain vacancies in a cell four times as large. A gain that those tests found was also added back at any kept minimum that is nearer to its film than to every earlier one. The long-range barrier is the top of the lowest way that was found from a site to its own periodic image, over the cell's lowest site, without the zero-point energy. The diffusivity D is that of one defect in equilibrium on the whole periodic network, as the mean of three axes. The search aims at the lowest way in any direction, so D is often that of one channel, which repeats from cell to cell. Rates are from harmonic transition-state theory with quantum modes and no thermal expansion, times Skodje and Truhlar's tunnelling factor for a parabolic barrier. A prefactor is one saddle's rate divided by exp(−barrier/kT), so it includes the zero-point energy, which the barrier leaves out. Every method's rate has r²SCAN's prefactor, in which any other mode within 15 cm⁻¹ of zero counts as 15. The modes are the whole cell's, at the search's settings. A site's share of the time includes its vibrations' free energy, and a rate from the lowest site counts only for that site's share. Only the sites and saddles that matter most were converged at 540 eV, and have their own hybrids and modes. The rest keep the search's energies, moved as those moved on average, though a hybrid can reorder them by a few tenths of an eV. A linear fit of ours, of the hybrids' energies to interatomic distances, then picked any further minima of charge +2 that a hybrid might put under the lowest, and up to three of those were converged too. One was passed over if it lay in another relaxed film, or if its own or a neighbour's undoing showed a gain in r²SCAN, or by that fit one of over half its depth in a hybrid. No value is the fit's. It also picked saddles to converge, where their assumed heights made a hybrid's way across seem too low or too high. A step's free energy is never taken as lower than that of either end. Where unconverged minima more than halved D in that way, the weightiest were converged too. A missed hop would make D too low, and a missed deeper site too high. A real film also has rarer and deeper sites than one cell, and other defects that trap, so fewer defects should move more slowly there. A formation energy has the Fermi level at the same method's conduction edge, with the atoms at rest, counts O from ½O₂ and H from ½H₂, and has Kumagai and Oba's correction for a charge's images, as the mean over the cell's converged structures at that charge. The level is the Fermi level at which the lowest forms that were found at the two charges tie, wherever they lie in the cell. It's counted from that edge, so one in the gap is negative. D is the vacancy's, as the net flow of O that it carries, and not a tracer's. D at the edge is for the Fermi level at the conduction edge, if the ionised vacancy freely becomes the cell's lowest neutral one, which is assumed not to move. That one's hops would raise it, and a lower neutral form would lower it. It leaves out the charge +1, and the change in vibrations between those two. In, Ga and Zn count as bonded to O within 2.65, 2.35 and 2.5 Å, and to H within 2.45, 2.2 and 2.25. A bond to O is broken or made if it passes that by 0.15 Å on both sides. Each quantity is over those cells that have it. Without the gains that were added back, r²SCAN's mean barrier in the search would be 1.64 eV and not 1.52.", "film's_making": "The film is modelled by 8 cubic, periodic and stoichiometric cells of 180 atoms, with no surface and no hydrogen of their own. A learned potential cooled each from a melt, at 10 K/ps from 1,900 to 700 K, at no pressure. r²SCAN relaxed the cells to zero pressure, though a cube keeps a shear stress of about 1 GPa, and aged them: it put a vacancy (neutral, and +2) or a proton at each O, or a hydride beside each metal atom, relaxed, undid that and relaxed again, and kept any form that was over 0.04 eV lower with no O–O or metal–metal bond. A wider search can still find lower ones. A sputtered or ALD film isn't made so, and its structure may differ.", "known_errors": {"sites": "In six cells of different compositions, r²SCAN's search for the ionised vacancy went on with more starts at every O, about 65% more hops and a longer anneal at 1,000 K, which lowered the lowest site in two, by 0.05 and 0.15 eV (2 and 10% of the long-range barrier). None of those cells was of lowered density. A minimum that is nearer to several relaxed films than to the first takes the greatest of their gains, which may be too much. At the search's own sites every method takes r²SCAN's gain, which the lowest has in about a third of the cells. Some of a site's depth in a hybrid may be a gain of the film's that r²SCAN lacks. The remaining tests were of defects at single sites in such films. Forms in five compositions were relaxed again in cells eight times as large, in r²SCAN at the lower cutoff and with no new search. Some bare vacancies then gave their electrons to the band, and fell by 0.4 to 1.5 eV (30% of r²SCAN's gap or more), so the small cell can hold forms that a film wouldn't. They were all three neutral ones whose filled level lay within 0.3 eV of the conduction edge, three of 13 from there to 0.7, and seven of nine at +1 within 0.6, but none of 13 deeper forms. With electrons kept at the defect, 39 levels moved by 0.05 eV (root mean square; 4% of that gap), and 81 formation energies by 0.06, but 20 others, in which more than five atoms move over 0.5 Å, by 0.18 (15%). At the same structures, 16 r²SCAN levels differed in VASP by 0.04 eV, and 40 formation energies by 0.07 (root mean squares; 3 and 5% of the gap). From each method's conduction edge, 29 levels lay on average 0.57 eV higher in r²SCAN than in the RPA with G₀W₀'s edge, and 0.40 higher in HSE06 (19 and 14% of G₀W₀'s gap). DD-PBE0's and HISS's differed from the RPA's by 2 and 5% of it (root mean squares), though their gaps are 17% wider.", "diffusion": "An ionised vacancy's change fills much of so small a cell, so one cell's figures are rough. In six cells of different compositions, r²SCAN's search went on with more starts at every O, about 65% more hops and a longer anneal at 1,000 K. That found a lower way across in three, by 0.10 to 0.32 eV, and moved the barrier by 0.13 eV (root mean square; 9%) and D at 300 °C by 0.9 of a decade. In 12 cells the lowest site and the two weightiest saddles were converged again in a cell eight times as large, in r²SCAN at the lower cutoff and with no new search. The heights of 19 saddles moved by 0.27 eV (root mean square; 19% of the mean barrier), and by up to 0.8, while 5 didn't converge. None of those cells was of lowered density. A minimum that is nearer to several relaxed films than to the first takes the greatest of their gains, which may be too much. At the search's own sites every method takes r²SCAN's gain, which the lowest has in about a third of the cells. Some of a site's depth in a hybrid may be a gain of the film's that r²SCAN lacks. The remaining tests were of single hops in such films. At the full cutoff and with opposite finite differences, 12 hops' r²SCAN prefactors moved by 0.08 of a decade (root mean square; 20%), but the harmonic approximation itself wasn't tested. At the same structures, 31 r²SCAN barriers differed in VASP by 0.05 eV (root mean square; 6%). Against the RPA at the same structures, 36 barriers of defects with H were on average 12% lower in r²SCAN, and 7 to 8% in HSE06 and DD-PBE0, while HISS's scattered by 12%. For 24 of bare vacancies, the root mean square difference was 5% in HSE06 and DD-PBE0, 10% in r²SCAN and 14% in HISS."}, "lab_check": {"sites": "We found no measured thermodynamic level or formation energy of this defect in an amorphous film, so those and their trends with composition are unchecked. In crystalline ZnO, each method makes the vacancy deep, with no stable +1 charge, as is observed. Its filled level's depth there was 32% (1.0 eV) less than its absorption peak's energy in HSE06, which misses our bar of 0.8 eV, and 9 to 11% less in DD-PBE0 and HISS. With no bar set, 53 neutral vacancies' filled levels in amorphous InGaZnO₄ were compared with the mean optical depths of states in two sorts of transistor, which were put down to vacancies only by comparison with DFT. On average HSE06's were 17 and 31% too shallow, DD-PBE0's 36 and 13% too deep, and HISS's within 15%. HSE06's gap of amorphous InGaZnO₄ is 21% under measured ones, and DD-PBE0's and HISS's are 8 to 9% over.", "diffusion": "We found no measured barrier or rate that is known to be this defect's, so these values are unchecked. Models of films' anneals and transistors' drift that were built on like calculations have missed their tests against measurements."}, "density_g/cm³": 5.5, "cells": 8, "the level (+2/0) between a cell's lowest forms, from the conduction edge, in eV": {"cells": 8, "mean": {"r²SCAN": 0.15, "HSE06": -0.07, "DD-PBE0": -0.53, "HISS": -0.33, "HSE06, relaxed": -0.1}, "standard_deviation": {"r²SCAN": 0.11, "HSE06": 0.12, "DD-PBE0": 0.13, "HISS": 0.15, "HSE06, relaxed": 0.13}, "least": {"r²SCAN": -0.01, "HSE06": -0.22, "DD-PBE0": -0.7, "HISS": -0.57, "HSE06, relaxed": -0.26}, "most": {"r²SCAN": 0.26, "HSE06": 0.08, "DD-PBE0": -0.37, "HISS": -0.15, "HSE06, relaxed": 0.07}}, "a cell's lowest formation energy at charge +2, with the Fermi level at the conduction edge, in eV": {"cells": 8, "mean": {"r²SCAN": 2.6, "HSE06": 2.84, "DD-PBE0": 3.85, "HISS": 3.74, "HSE06, relaxed": 2.9}, "standard_deviation": {"r²SCAN": 0.16, "HSE06": 0.17, "DD-PBE0": 0.17, "HISS": 0.17, "HSE06, relaxed": 0.18}, "least": {"r²SCAN": 2.39, "HSE06": 2.59, "DD-PBE0": 3.56, "HISS": 3.43, "HSE06, relaxed": 2.63}, "most": {"r²SCAN": 2.81, "HSE06": 3.01, "DD-PBE0": 4.01, "HISS": 3.91, "HSE06, relaxed": 3.06}}, "a cell's lowest formation energy at charge 0, with the Fermi level at the conduction edge, in eV": {"cells": 8, "mean": {"r²SCAN": 2.91, "HSE06": 2.7, "DD-PBE0": 2.79, "HISS": 3.08, "HSE06, relaxed": 2.7}, "standard_deviation": {"r²SCAN": 0.2, "HSE06": 0.2, "DD-PBE0": 0.22, "HISS": 0.27, "HSE06, relaxed": 0.2}, "least": {"r²SCAN": 2.5, "HSE06": 2.33, "DD-PBE0": 2.4, "HISS": 2.62, "HSE06, relaxed": 2.32}, "most": {"r²SCAN": 3.09, "HSE06": 2.96, "DD-PBE0": 3.06, "HISS": 3.37, "HSE06, relaxed": 2.96}}, "the long-range barrier at charge +2, in eV": {"cells": 8, "mean": {"r²SCAN": 1.52, "HSE06": 1.57, "DD-PBE0": 1.61, "HISS": 1.67, "HSE06, relaxed": 1.57}, "standard_deviation": {"r²SCAN": 0.23, "HSE06": 0.23, "DD-PBE0": 0.24, "HISS": 0.21, "HSE06, relaxed": 0.24}, "least": {"r²SCAN": 1.15, "HSE06": 1.25, "DD-PBE0": 1.32, "HISS": 1.35, "HSE06, relaxed": 1.24}, "most": {"r²SCAN": 1.95, "HSE06": 1.94, "DD-PBE0": 1.95, "HISS": 1.96, "HSE06, relaxed": 1.91}}, "D's activation energy from 100 to 400 °C, in eV": {"cells": 8, "mean": {"r²SCAN": 1.5, "HSE06": 1.52, "DD-PBE0": 1.56, "HISS": 1.62, "HSE06, relaxed": 1.53}, "standard_deviation": {"r²SCAN": 0.25, "HSE06": 0.27, "DD-PBE0": 0.28, "HISS": 0.25, "HSE06, relaxed": 0.27}, "least": {"r²SCAN": 1.14, "DD-PBE0": 1.15, "HISS": 1.18}, "most": {"r²SCAN": 1.95, "HSE06": 1.94, "DD-PBE0": 1.96, "HISS": 1.94, "HSE06, relaxed": 1.93}}, "the formation energy at charge +2 at the top of the lowest way of hops across a cell, with the Fermi level at the conduction edge, in eV": {"cells": 8, "mean": {"r²SCAN": 4.12, "HSE06": 4.41, "DD-PBE0": 5.46, "HISS": 5.41, "HSE06, relaxed": 4.47}, "standard_deviation": {"r²SCAN": 0.17, "HSE06": 0.19, "DD-PBE0": 0.19, "HISS": 0.2, "HSE06, relaxed": 0.19}, "least": {"r²SCAN": 3.91, "HSE06": 4.17, "DD-PBE0": 5.2, "HISS": 5.13, "HSE06, relaxed": 4.23}, "most": {"r²SCAN": 4.4, "HSE06": 4.71, "DD-PBE0": 5.76, "HISS": 5.73, "HSE06, relaxed": 4.74}}, "log10 of D, in cm²/s, at 100 °C": {"cells": 8, "mean": {"r²SCAN": -21.9, "HSE06": -22.2, "DD-PBE0": -22.5, "HISS": -23.2, "HSE06, relaxed": -22.3}, "standard_deviation": {"r²SCAN": 3.2, "HSE06": 3.3, "DD-PBE0": 3.3, "HISS": 3.1, "HSE06, relaxed": 3.3}}, "log10 of D, in cm²/s, at 200 °C": {"cells": 8, "mean": {"r²SCAN": -17.6, "HSE06": -17.8, "DD-PBE0": -18.0, "HISS": -18.6, "HSE06, relaxed": -17.9}, "standard_deviation": {"r²SCAN": 2.5, "HSE06": 2.5, "DD-PBE0": 2.6, "HISS": 2.4, "HSE06, relaxed": 2.5}}, "log10 of D, in cm²/s, at 300 °C": {"cells": 8, "mean": {"r²SCAN": -14.8, "HSE06": -15.0, "DD-PBE0": -15.1, "HISS": -15.6, "HSE06, relaxed": -15.0}, "standard_deviation": {"r²SCAN": 2.1, "HSE06": 2.1, "DD-PBE0": 2.1, "HISS": 2.0, "HSE06, relaxed": 2.0}}, "log10 of D, in cm²/s, at 400 °C": {"cells": 8, "mean": {"r²SCAN": -12.9, "HSE06": -13.0, "DD-PBE0": -13.1, "HISS": -13.5, "HSE06, relaxed": -13.1}, "standard_deviation": {"r²SCAN": 1.8, "HSE06": 1.7, "DD-PBE0": 1.7, "HISS": 1.6, "HSE06, relaxed": 1.7}}, "log10 of D at the edge, in cm²/s, at 100 °C": {"cells": 8, "mean": {"r²SCAN": -22.0, "HSE06": -24.5, "DD-PBE0": -36.6, "HISS": -32.2, "HSE06, relaxed": -25.0}, "standard_deviation": {"r²SCAN": 3.2, "HSE06": 4.2, "DD-PBE0": 4.7, "HISS": 5.6, "HSE06, relaxed": 4.3}}, "log10 of D at the edge, in cm²/s, at 200 °C": {"cells": 8, "mean": {"r²SCAN": -17.7, "HSE06": -19.6, "DD-PBE0": -29.0, "HISS": -25.5, "HSE06, relaxed": -20.0}, "standard_deviation": {"r²SCAN": 2.5, "HSE06": 3.2, "DD-PBE0": 3.7, "HISS": 4.4, "HSE06, relaxed": 3.3}}, "log10 of D at the edge, in cm²/s, at 300 °C": {"cells": 8, "mean": {"r²SCAN": -14.9}, "standard_deviation": {"r²SCAN": 2.1, "HSE06": 2.5, "DD-PBE0": 3.1, "HISS": 3.7, "HSE06, relaxed": 2.6}}, "log10 of D at the edge, in cm²/s, at 400 °C": {"cells": 8, "mean": {"r²SCAN": -12.9, "HSE06": -14.1, "DD-PBE0": -20.5, "HISS": -18.1, "HSE06, relaxed": -14.4}, "standard_deviation": {"r²SCAN": 1.8, "HSE06": 2.1, "DD-PBE0": 2.6, "HISS": 3.1, "HSE06, relaxed": 2.2}}, "r²SCAN's_energy_at_charge_+2_after_a_plain_relaxation,_over_its_cell's_mean,_by_the_metals_about_the_O_eV": {"Ga2": "-0.37, with a standard deviation of 0.79 over 18 sites", "InGa3": "-0.36, with a standard deviation of 0.76 over 33 sites", "Ga4": "-0.26, with a standard deviation of 0.58 over 24 sites", "In2Ga2": "-0.05, with a standard deviation of 0.67 over 41 sites", "In2Ga": "-0.04, with a standard deviation of 0.72 over 44 sites", "Ga3": "0.01, with a standard deviation of 0.80 over 394 sites", "InGa2": "0.08, with a standard deviation of 0.82 over 297 sites"}}